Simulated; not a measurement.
{"film": "NiSi", "face": "NiSi(111)", "precursor": "Ni(CH2CHCH2)Cp", "co_reactants": ["SiCl4", "H2"], "abbreviations": {"CpH": "cyclopentadiene, C5H6", "Cp": "cyclopentadienyl, C5H5"}, "about": "A calculated cycle of thermal atomic layer deposition (ALD), in growth on one face of the film itself, so it says nothing of nucleation on another material. Its values are calculated, and use a measurement only where they say so. The precursor and the process may never have been tried, and volatility wasn't calculated. * marks an adsorbed species, (g) a gas and (s) a solid. Formulas show which atoms are joined, and no multiple bonds.", "caveat": "In rev-vdW-DF2's tests of this slab with Cl, CO and an adatom, a finer k-mesh than the energies' moved an energy of adsorption by up to 0.01 eV (0.8%), a wider cell (where the site was the same) by 0.009 eV (0.7%), and more held layers by 0.03 eV (2.3%), where the percentages are of those energies' mean size.", "series": ["Thermal ALD on NiSi(111) with SiCl4 and then H2, in which the metal's precursor changes", "Thermal ALD on NiSi(111) from Ni(CH2CHCH2)Cp, in which the co-reactant changes", "Thermal ALD from Ni(CH2CHCH2)Cp and SiCl4 and then H2, in which the film or its face changes"], "conditions": "Ni(CH2CHCH2)Cp at 10 Pa for 2 s, then SiCl4 at 100 Pa for 10 s, then H2 at 100 Pa for 10 s, each followed by 5 s in vacuum.", "method": {"slab": "The slab was cut from the crystal at rev-vdW-DF2's lattice (a = 5.156, b = 3.364, c = 5.600 Å), and is 8.2 Å thick, with its lowest 57% of atoms held and Ni and Si outermost. In rev-vdW-DF2 it had the lowest surface energy, by only 1 to 3%, of 39 endings of 9 low-index faces that aren't polar, each in its smallest cell, at chemical potentials midway between those of the film's equilibria with its two neighbouring solids.", "dft": "Plane-wave PAW DFT in our DFT code. Each adsorbed fragment and each step was calculated alone on a slab about 11 to 14 Å wide. Learned potentials proposed poses and paths, and rev-vdW-DF2 gave the structures and the adsorbates' harmonic vibrations. r²SCAN+rVV10, optB88-vdW and RPBE are single points on those. optB88-vdW is close kin to rev-vdW-DF2, so their agreement shows little. RPBE has no dispersion, and can leave a molecule unbound on those structures, which acts as a false barrier to its landing, so its kinetics means little for bulky precursors.", "network": "The steps were listed by rule: the loss of each ligand, the scissions of small fragments, chosen transfers of H and of ligands, and the ways to volatile products. A step outside that list may be faster. A metal complex or silane that any of our cycles doses is taken only in the pose in which it lands, even where a step makes it on the face. Some have a form that is lower by 0.2 to about 2 eV, so such a step can be far too slow. A larger ligand breaks down only by the one or two routes that a rough search with the learned potential PET-MAD found easiest, and takes H in one order. That choice matters: for one Ru precursor, adding other cycles' carbon fragments cut the growth 7 to 600 times, and the precursor's own deposition thousands of times.", "rates": "Harmonic transition-state theory, on the adsorbates' own modes less a saddle's lowest, with those under 50 cm⁻¹ raised to that, and ideal gases with their full entropy. There's no tunnelling, and equivalent paths count once. Diffusion and a molecule's landing in its adsorbed state are assumed to have no barrier. An atom joins or leaves a solid, with no barrier, as a bare adatom. On a flat face a lone one usually lies well above the solid, so the last ligand may leave more easily at a real step or island. A metal atom can also do so with one of the face's O, as at a kink, and in a further run with one halogen. Either can give etching, which may or may not be real. Where DFT's layers of a compound film's own elements, or of Al or Zn, gather into islands, atoms also pass straight between those and the solids, which can speed etching as well as growth, though a step's values are a lone adatom's. Other atoms first have to leave theirs.", "simulation": "Our own mean-field rate equations, with 15 sites a nm² and nothing fitted to measurements, ran from the clean face for up to 100 cycles. Residues can go on building up for thousands, so even a growth that isn't marked as still changing may later fall, or stop. By-products never return, one with a metal, Si or B but no C or H leaves no faster than its vapour pressure in that functional allows (where it isn't also a reactant, and the calculated solids and 100 Pa of O2 can make it up; RPBE's is often many powers of ten above the others', and can give false etching), and the face keeps its structure. In a cycle, residues stay on top and block the face, and a solid that their chemical potentials favour is only noted. The precursor was also run by itself, on the steps that all its cycles on this face share, and once more with its metal's carbides, nitrides, oxides and phosphides free to grow and one atomic layer of the film within reach. Any carbon of its own can also become graphite, with no barrier, in a third such run, and in no other. In those three its own O, and its N except on a nitride, are crowded as its other fragments are. No other solid has a surface of its own, so the model can miss the growth of an oxide that ends a real window. The cycles ended sooner only where they repeated exactly, or were very slow to integrate. Any others are marked as still changing if their deposit varied by over 5% plus 0.005 atoms a nm² in the last 30, unless they swing. A swing's mean can depend on the time steps. The metal and each calculated compound of the film's two elements can grow, with no barrier to nucleation or to mixing, though a bare metal atom reaches a compound only through its pure solid, and one atomic layer of the earlier film can react in each cycle, or in the whole of a reactant's run by itself. Many windows rest on that depth. Si or B that nothing takes up stays adsorbed, so its dose limits itself by assumption. Bare foreign adatoms that are under 1e-20 a site name no solid, unless the face also holds islands of them, or bare carbon chains.", "crowding": "A fragment's binding weakens as in DFT's layers of it, or of one with the same two or more atoms other than H, and steeply beyond the densest, which a small cell can make too sharp for a large ligand. Any other, and NH3, is raised by the layer's spreading pressure times its van der Waals footprint, and if it's volatile by at most its binding. Any attraction in DFT's layers is left out, unless single atoms gather into islands. A gas with a calculated vapour pressure counts as volatile above 1e-4 Pa, a sharp switch that can itself start or stop the growth. Only this cycle's own layers lend their curves, so another cycle on this face may crowd the same fragment differently. A molecule that may lie on top of the layer takes almost no room, so one that evaporates slowly can pile up past a layer. A metal complex's saddle is raised as its reactants are, and any other by the mean of its two sides. There are no hydrogen bonds between unlike species, so NH3 and H2O are hindered too much. In 5678 of our rev-vdW-DF2 calculations of a fragment or a saddle in a layer of another, made after this rule was chosen, the mean rise was 0.52 eV, and 0.80 eV by this rule, whose mean error was 0.50 eV (77% of the rises' mean size). 40% of those layers were of O, CO, Cl or F, and 75% on pure metals. A full layer can jam, since a step's products need their whole size in it, which can give a false lack of growth. Growth can be very sensitive to those sizes: making one residue 7% smaller cut one cycle's a hundredfold, and giving fragments that differ only in H their own sizes, in place of one, moved some onsets by over 200 K, in several functionals alike. The model also assumes that H crowds only H, that bare metal atoms crowd only each other, that a co-reactant's own O, N, halogen, Si, B, Al or Zn species crowd only each other (but for O beside a halide or oxide precursor), and that all the rest crowd each other. In DFT's layers those groups do crowd each other. The assumption stands in for a real layer's defects and for reactions on top of it, so the groups' amounts can add up to more than a real face holds. One further run has a single group. Where a layer was calculated in two cells, and its lone fragment binds more strongly in the wider one than in the narrower, that gain is left out, as is any smaller repulsion."}, "checks_against_measurements": ["This model missed our pass mark against published processes (70% of each outcome right, and temperatures within 50 K, better than guessing their median and 75% in order). So did an earlier version, whose cases guided its changes. It ran at its own doses, on flat faces, and is fitted to no case, but wasn't built blind to any. Growth counted, self-limited or not, at any temperature that the paper tried, unless one foreign solid stayed favoured. The figures are rev-vdW-DF2's. Its new cases are too few for a pass. Of 6 processes that grew the metal, it grew it in 3, but all of those are just old cases with one more dose. In 6 that grew an oxide or a nitride, it grew no metal, but nothing else either. For 7 precursors, its temperatures of decomposition were a mean 219 K from the published ones (42% of the absolute temperature; +162 K with its sign), or 120 K (23%; +40 K) if their carbon can become graphite, against 85 K for guessing their median. Many of the published ones are only upper bounds, and one is disputed. On the old cases, which are no test of the changes, it grew the metal in 19 of the 24 that did (RPBE in 4, and rev-vdW-DF2 in 2 if every adsorbate crowds every other), and wrongly in 3 of the 11 that didn't. It was off by 78 K (16%; +58 K) in 18 lowest reported temperatures of growth, against 47 K for guessing, and by 267 K (50%; +255 K) in 8 of decomposition, or 126 K (24%; +37 K) with graphite, against 86 K. Temperatures outside 50 to 650 °C count as those ends, and without graphite 9 of the 15 precursors didn't decompose below 650 °C. Most of the processes that grew the metal burn the ligands of Ru, Rh or Ir, and none confirms the model's growth from a chloride, or of a silicide or an aluminide.", "Against the tabulated enthalpies of 26 whole reactions of 12 precursors (halides, carbonyls and RuO₄), for each molecule of precursor, the mean absolute error was 1.57 eV (47% of the mean size) in rev-vdW-DF2, 1.59 (47%) in r²SCAN+rVV10, 1.94 (57%) in optB88-vdW and 1.76 (52%) in RPBE. Every one was too far uphill in every method, so the methods' spread doesn't show this error. VASP repeated three of them in all but RPBE, and was a further 0.05 to 0.36 eV uphill (2% to 13% of the error). In rev-vdW-DF2, 93 differences between them of over 0.3 eV (5.1 on average) were 15% off, and 95% had the right sign. So rev-vdW-DF2 missed our pass mark (0.5 eV and 15%). For 3 that burn two precursors' ligands, the mean absolute error was 5.53 eV (8.9% of the mean size) in rev-vdW-DF2, 4.46 (7.1%) in r²SCAN+rVV10, 5.67 (9.1%) in optB88-vdW and 4.88 (7.8%) in RPBE. So rev-vdW-DF2 missed our pass mark (the same).", "Against 15 barriers of small molecules on Ru, Rh, Ir and NiAl, derived from measurements (three are those of functionals that match molecular beams, one of them RPBE), the mean absolute error was 0.41 eV (46% of the mean size) in rev-vdW-DF2, 0.50 (55%) in r²SCAN+rVV10, 0.35 (39%) in optB88-vdW and 0.16 (18%) in RPBE. On average rev-vdW-DF2 put the 7 from the gas 0.56 eV (77%) too low, the 5 splittings on the surface 0.29 eV (31%) too low and the 3 recombinations 0.28 eV (22%) too high. In rev-vdW-DF2, 29 differences between them of over 0.2 eV (0.87 on average) were 58% off, and 86% had the right sign. So rev-vdW-DF2 missed our pass mark (0.2 eV and 25%, with differences under 50% off and 85% right in sign). RPBE met it. Trends between faces are barely tested. No measured case had a halogen, a precursor or a large ligand, or was on Mo or a silicide.", "Against 9 binding energies of H, O and small molecules on Ru, Rh and Ir, derived from measurements, the mean absolute error was 0.33 eV (29% of the mean size) in rev-vdW-DF2, 0.49 (43%) in r²SCAN+rVV10, 0.33 (29%) in optB88-vdW and 0.29 (25%) in RPBE. In rev-vdW-DF2, all of them were too strong. RPBE's error is mostly that of NH₃ and two alkanes, which it binds too weakly or not at all. In rev-vdW-DF2, 7 differences between them of over 0.2 eV (0.61 on average) were 25% off, and 100% had the right sign. So rev-vdW-DF2 missed our pass mark (0.2 eV and 25%, with differences under 50% off and 85% right in sign). Trends between faces are barely tested. No measured case had a halogen, a precursor or a large ligand, or was on Mo or a compound."], "this_network": {"fragments": 77, "steps": {"with a saddle": 109, "with no saddle on their lowest proposed path": 1, "with an estimated top": 3, "dropped, since a fragment of theirs falls apart by itself": 1}, "layers": 15}, "how_steps_are_given": "Each functional's list is the reaction energy and the barrier (electronic, in eV), and log10 of the rate constant per second at 200, 300 and 400 °C. All are for the bare face, and count from reactants that lie apart, so crowding changes them. A rate is the constant times each reactant's coverage, and a landing's is for one site at its dose's pressure. The bonds and the prefactor are rev-vdW-DF2's, and the prefactor goes with the electronic barrier at 300 °C. The lists of fastest steps rank only scissions, chosen transfers and desorption, and not additions or most other reverse steps, which may be faster.", "cycle": {"simulation": "rev-vdW-DF2's at 400 °C", "outcome": "self-limited growth, off the film's composition, with solid C favoured", "its last cycle's balance for each Ni atom, to two figures, without traces but with side reactions, which an endless supply of gas can make huge": "Ni(CH2CHCH2)Cp(g) + 0.56 SiCl4(g) + 0.87 H2(g) → 0.056 Ni3Si2(s) + 0.39 Ni2Si(s) + 0.055 NiSi(s) + 1.3 CpH(g) + 0.055 C2H4(g) + 0.68 C2H2(g) + 0.052 CH3(g) + 2.2 HCl(g)", "route": "One closed route along that cycle's net flows, for one unit of Ni2Si. Others run beside it, so its net reaction needn't be the balance. It builds more of a large ligand than it takes up, by running that ligand's breakdown backwards. That is unlikely to be real, as the listed steps can make few other large molecules.", "net": {"reaction": "2 Ni(CH2CHCH2)Cp(g) + SiCl4(g) + 8/5 H2(g) → Ni2Si(s) + 16/5 CpH(g) + 4 HCl(g)", "electronic energy, and free energy at 200, 300 and 400 °C with each gas at 1 bar, in eV": {"rev-vdW-DF2": [0.91, -1.06, -1.44, -1.82], "r²SCAN+rVV10": [1.36, -0.61, -1.0, -1.37], "optB88-vdW": [1.19, -0.79, -1.17, -1.55], "RPBE": [0.73, -1.24, -1.62, -2.0]}, "agreement": "The functionals agree on the sign at 300 °C, where they differ by up to 0.62 eV, or 47% of its mean size.", "by_other_methods": {"about": "Enthalpy at 298 K, partly from measurement. The gases and the solid's free atoms are in each method, in Gaussians, with rev-vdW-DF2's vibrations. The atoms condense by their elements' measured enthalpies of sublimation (CRC Handbook, 2000), and a compound forms from its elements in rev-vdW-DF2. It has no spin–orbit coupling, whose lowering of a heavy atom would put deposition further downhill. No rate or simulation uses it. Against the tabulated enthalpies of 12 reductions of gaseous halides and oxides by H₂, the mean absolute error was 0.46 eV (20% of the mean size) in ωB97M-V, 0.55 (23%) in ωB97M(2) and 0.35 (15%) in CCSD(T). So ωB97M-V missed our pass mark (0.5 eV and 15%). On the 26 reactions by which the slabs' methods were checked, the mean absolute error was 0.72 eV (21% of the mean size) in ωB97M-V, 0.85 (25%) in ωB97M(2) and 0.32 (9.4%) in CCSD(T). On the 3 that burn ligands, the mean absolute error was 1.68 eV (2.7% of the mean size) in ωB97M-V, 1.68 (2.7%) in ωB97M(2) and 0.32 (2.1%) in CCSD(T) (on the 1 that gave a value). No scored case had Rh or Ir. The double hybrid ωB97M(2) can break down on Ni and Co complexes: it gives 4.0 eV for Ni(CO)4 → Ni + 4 CO, over twice CCSD(T)'s 1.9. No scored case had Co.", "enthalpy_at_25_°C_eV": {"CCSD(T)": 1.55, "ωB97M-V": -0.38, "ωB97M(2)": 3.52}}}, "doses": [{"dose": "Ni(CH2CHCH2)Cp", "sum": "2 Ni(CH2CHCH2)Cp(g) + 19/5 Si* → Ni2Si(s) + 14/5 cyclo[CH(Si)CHCHCHCH]* + 2/5 cyclo[CCCHCHCH]* + 12/5 H2(g)", "steps": [{"step": "Ni(CH2CHCH2)Cp(g) → Ni(CH2CHCH2)(Cp)*", "times": "2", "rev-vdW-DF2": [-1.93, 0.0, 3.8, 3.8, 3.7], "r²SCAN+rVV10": [-2.15, 0.0, 3.8, 3.8, 3.7], "optB88-vdW": [-2.04, 0.0, 3.8, 3.8, 3.7], "RPBE": [-0.57, 0.0, 3.7, 2.8, 2.3]}, {"step": "Ni(CH2CHCH2)(Cp)* → Ni(CH2CHCH2)* + (Cp)*", "times": "2", "note": "Its top is the highest of several saddles.", "rev-vdW-DF2": [-2.33, 0.38, 9.3, 10.0, 10.4], "r²SCAN+rVV10": [-2.57, 0.4, 9.1, 9.8, 10.3], "optB88-vdW": [-2.19, 0.41, 9.0, 9.7, 10.2], "RPBE": [-1.96, 0.43, 8.7, 9.5, 10.1], "bonds_at_the_saddle": "Ni–C 2.12 Å", "log10_prefactor": 13.3}, {"step": "Ni(CH2CHCH2)* → Ni* + CH2CHCH2*", "times": "2", "rev-vdW-DF2": [-0.61, 0.9, 2.8, 4.4, 5.6], "r²SCAN+rVV10": [-0.73, 0.92, 2.5, 4.3, 5.5], "optB88-vdW": [-0.56, 0.96, 2.1, 3.9, 5.2], "RPBE": [-0.5, 1.05, 1.2, 3.1, 4.5], "bonds_at_the_saddle": "Ni–C 3.09 Å", "log10_prefactor": 12.3}, {"step": "CH2CHCH2* → CH2CHCH* + H*", "times": "2", "rev-vdW-DF2": [0.37, 1.31, 1.2, 3.3, 4.8], "r²SCAN+rVV10": [0.28, 1.34, 0.8, 3.0, 4.6], "optB88-vdW": [0.37, 1.38, 0.4, 2.6, 4.2], "RPBE": [0.34, 1.39, 0.3, 2.6, 4.2], "bonds_at_the_saddle": "C–H 1.76 Å", "log10_prefactor": 14.8}, {"step": "CH2CHCH* → CHCHCH* + H*", "times": "2", "rev-vdW-DF2": [-0.31, 0.84, 5.8, 7.1, 8.0], "r²SCAN+rVV10": [-0.37, 0.89, 5.2, 6.6, 7.6], "optB88-vdW": [-0.37, 0.87, 5.4, 6.8, 7.7], "RPBE": [-0.31, 0.9, 5.1, 6.5, 7.5], "bonds_at_the_saddle": "C–H 1.58 Å", "log10_prefactor": 14.4}, {"step": "CHCHCH* → C2H2* + CH*", "times": "4/5", "rev-vdW-DF2": [0.18, 1.6, -3.5, -0.6, 1.4], "r²SCAN+rVV10": [0.06, 1.6, -3.4, -0.6, 1.4], "optB88-vdW": [0.27, 1.67, -4.2, -1.2, 0.9], "RPBE": [0.25, 1.78, -5.3, -2.2, 0.1], "bonds_at_the_saddle": "C–C 2.24 Å", "log10_prefactor": 13.5}, {"step": "CHCHCH* + C2H2* → CHCHCHCHCH*", "times": "4/5", "rev-vdW-DF2": [0.59, 1.48, -2.8, -0.1, 1.8], "r²SCAN+rVV10": [0.75, 1.67, -4.8, -1.7, 0.4], "optB88-vdW": [0.62, 1.49, -2.9, -0.2, 1.8], "RPBE": [0.76, 1.67, -4.8, -1.7, 0.4], "bonds_at_the_saddle": "C–C 2.11 Å", "log10_prefactor": 12.9}, {"step": "CHCHCHCHCH* → (Cp)*", "times": "4/5", "rev-vdW-DF2": [-0.45, 1.17, 0.9, 3.0, 4.5], "r²SCAN+rVV10": [-0.36, 1.28, -0.3, 2.0, 3.7], "optB88-vdW": [-0.39, 1.25, 0.0, 2.3, 3.9], "RPBE": [-0.47, 1.2, 0.5, 2.7, 4.3], "bonds_at_the_saddle": "C–C 2.28 Å", "log10_prefactor": 13.3}, {"step": "CH* → C* + H*", "times": "4/5", "rev-vdW-DF2": [0.42, 1.76, -4.0, -1.0, 1.2], "r²SCAN+rVV10": [0.24, 1.87, -5.2, -1.9, 0.4], "optB88-vdW": [0.39, 1.78, -4.2, -1.2, 1.0], "RPBE": [0.43, 1.78, -4.2, -1.2, 1.0], "bonds_at_the_saddle": "C–H 1.73 Å", "log10_prefactor": 14.5}, {"step": "2 C* → C2*", "times": "2/5", "rev-vdW-DF2": [-0.35, 1.61, -3.7, -0.7, 1.4], "r²SCAN+rVV10": [-0.06, 2.07, -8.6, -4.7, -2.0], "optB88-vdW": [-0.35, 1.57, -3.2, -0.3, 1.7], "RPBE": [-0.31, 1.67, -4.3, -1.2, 0.9], "bonds_at_the_saddle": "C–C 2.45 Å", "log10_prefactor": 13.5}, {"step": "CHCHCH* + C2* → CHCHCHCC*", "times": "2/5", "rev-vdW-DF2": [0.01, 1.53, -3.1, -0.3, 1.7], "r²SCAN+rVV10": [0.2, 1.68, -4.7, -1.6, 0.6], "optB88-vdW": [0.03, 1.58, -3.6, -0.7, 1.3], "RPBE": [0.01, 1.62, -4.1, -1.1, 1.0], "bonds_at_the_saddle": "C–C 2.18 Å", "log10_prefactor": 13.1}, {"step": "CHCHCHCC* → cyclo[CCCHCHCH]*", "times": "2/5", "rev-vdW-DF2": [-0.7, 1.45, -2.1, 0.6, 2.5], "r²SCAN+rVV10": [-0.67, 1.55, -3.1, -0.2, 1.8], "optB88-vdW": [-0.69, 1.41, -1.6, 1.0, 2.8], "RPBE": [-0.99, 1.3, -0.5, 1.9, 3.6], "bonds_at_the_saddle": "C–C 2.09 Å", "log10_prefactor": 13.4}, {"step": "2 H* → H2*", "times": "12/5", "rev-vdW-DF2": [1.15, 1.33, -0.4, 2.0, 3.7], "r²SCAN+rVV10": [1.43, 1.52, -2.3, 0.4, 2.3], "optB88-vdW": [1.15, 1.39, -1.0, 1.5, 3.2], "RPBE": [1.08, 1.35, -0.6, 1.8, 3.5], "bonds_at_the_saddle": "H–H 0.88 Å", "log10_prefactor": 13.7}, {"step": "H2* → H2(g)", "times": "12/5", "rev-vdW-DF2": [0.07, 0.07, 10.9, 10.9, 10.8], "r²SCAN+rVV10": [0.06, 0.06, 11.0, 11.0, 10.9], "optB88-vdW": [0.08, 0.08, 10.7, 10.7, 10.7], "RPBE": [-0.02, 0.0, 11.8, 11.6, 11.4], "log10_prefactor": 11.5}, {"step": "Ni* → Ni(s)", "times": "2", "reaction_energy_eV": {"rev-vdW-DF2": 0.51, "r²SCAN+rVV10": 0.51, "optB88-vdW": 0.49, "RPBE": 0.59}}, {"step": "(Cp)* + Si* → cyclo[CH(Si)CHCHCHCH]*", "times": "14/5", "rev-vdW-DF2": [0.59, 0.95, 3.8, 5.6, 6.9], "r²SCAN+rVV10": [0.7, 1.14, 1.8, 4.0, 5.5], "optB88-vdW": [0.51, 0.9, 4.4, 6.1, 7.3], "RPBE": [0.54, 0.79, 5.6, 7.1, 8.1], "bonds_at_the_saddle": "Si–C 2.34 Å", "log10_prefactor": 14.0}, {"step": "Ni(s) + Si* → NiSi(s)", "times": "2", "reaction_energy_eV": {"rev-vdW-DF2": -0.52, "r²SCAN+rVV10": -0.36, "optB88-vdW": -0.51, "RPBE": -0.45}}, {"step": "2 NiSi(s) → Ni2Si(s) + Si*", "reaction_energy_eV": {"rev-vdW-DF2": -0.1, "r²SCAN+rVV10": -0.28, "optB88-vdW": -0.04, "RPBE": -0.16}}]}, {"dose": "SiCl4", "sum": "SiCl4(g) → 4 Cl* + Si*", "steps": [{"step": "SiCl4(g) → SiCl4*", "rev-vdW-DF2": [-0.41, 0.0, 4.8, 4.8, 4.7], "r²SCAN+rVV10": [-0.44, 0.0, 4.8, 4.8, 4.7], "optB88-vdW": [-0.52, 0.0, 4.8, 4.8, 4.7], "RPBE": [0.24, 0.24, -1.1, -0.4, 0.2]}, {"step": "SiCl4* → SiCl3* + Cl*", "rev-vdW-DF2": [-1.53, 0.52, 6.9, 7.8, 8.5], "r²SCAN+rVV10": [-1.67, 0.6, 6.0, 7.1, 7.9], "optB88-vdW": [-1.53, 0.55, 6.6, 7.6, 8.3], "RPBE": [-1.28, 0.81, 3.9, 5.3, 6.4], "bonds_at_the_saddle": "Si–Cl 2.13 Å", "log10_prefactor": 12.4}, {"step": "SiCl3* → SiCl2* + Cl*", "rev-vdW-DF2": [-0.62, 0.15, 11.2, 11.5, 11.7], "r²SCAN+rVV10": [-0.7, 0.17, 11.0, 11.3, 11.5], "optB88-vdW": [-0.57, 0.21, 10.6, 10.9, 11.2], "RPBE": [-0.58, 0.31, 9.5, 10.1, 10.5], "bonds_at_the_saddle": "Si–Cl 2.98 Å", "log10_prefactor": 12.8}, {"step": "SiCl2* → SiCl* + Cl*", "rev-vdW-DF2": [-0.84, 0.35, 8.6, 9.2, 9.7], "r²SCAN+rVV10": [-1.06, 0.34, 8.7, 9.3, 9.8], "optB88-vdW": [-0.74, 0.46, 7.4, 8.3, 8.9], "RPBE": [-0.78, 0.54, 6.5, 7.6, 8.2], "bonds_at_the_saddle": "Cl–Si 2.42 Å", "log10_prefactor": 12.3}, {"step": "SiCl* → Cl* + Si*", "rev-vdW-DF2": [-0.37, 0.65, 5.4, 6.6, 7.4], "r²SCAN+rVV10": [-0.43, 0.63, 5.6, 6.8, 7.6], "optB88-vdW": [-0.37, 0.72, 4.6, 5.9, 6.9], "RPBE": [-0.32, 0.76, 4.2, 5.6, 6.6], "bonds_at_the_saddle": "Si–Cl 2.78 Å", "log10_prefactor": 12.3}]}, {"dose": "H2", "sum": "14/5 cyclo[CH(Si)CHCHCHCH]* + 2/5 cyclo[CCCHCHCH]* + 4 H2(g) + 4 Cl* → 16/5 CpH(g) + 4 HCl(g) + 14/5 Si*", "steps": [{"step": "cyclo[CH(Si)CHCHCHCH]* → (Cp)* + Si*", "times": "14/5", "rev-vdW-DF2": [-0.59, 0.37, 10.1, 10.8, 11.3], "r²SCAN+rVV10": [-0.7, 0.44, 9.3, 10.1, 10.7], "optB88-vdW": [-0.51, 0.39, 9.8, 10.6, 11.1], "RPBE": [-0.54, 0.25, 11.4, 11.8, 12.2], "bonds_at_the_saddle": "Si–C 2.34 Å", "log10_prefactor": 14.0}, {"step": "H2(g) → H2*", "times": "4", "rev-vdW-DF2": [-0.07, 0.0, 5.8, 5.7, 5.7], "r²SCAN+rVV10": [-0.06, 0.0, 5.8, 5.7, 5.7], "optB88-vdW": [-0.08, 0.0, 5.8, 5.7, 5.7], "RPBE": [0.02, 0.02, 5.8, 5.7, 5.7]}, {"step": "H2* → 2 H*", "times": "4", "rev-vdW-DF2": [-1.15, 0.18, 7.8, 8.0, 8.2], "r²SCAN+rVV10": [-1.43, 0.09, 8.8, 8.9, 8.9], "optB88-vdW": [-1.15, 0.25, 7.1, 7.5, 7.7], "RPBE": [-1.08, 0.28, 6.8, 7.2, 7.5], "bonds_at_the_saddle": "H–H 0.88 Å", "log10_prefactor": 9.6}, {"step": "cyclo[CCCHCHCH]* + H* → cyclo[CCHCHCHCH]*", "times": "2/5", "rev-vdW-DF2": [0.51, 1.38, -1.1, 1.3, 3.0], "r²SCAN+rVV10": [0.6, 1.52, -2.6, 0.1, 2.0], "optB88-vdW": [0.53, 1.45, -1.9, 0.7, 2.5], "RPBE": [0.54, 1.43, -1.6, 0.9, 2.7], "bonds_at_the_saddle": "C–H 1.49 Å", "log10_prefactor": 13.4}, {"step": "cyclo[CCHCHCHCH]* + H* → (Cp)*", "times": "2/5", "rev-vdW-DF2": [-0.35, 1.29, -0.7, 1.6, 3.2], "r²SCAN+rVV10": [-0.31, 1.37, -1.5, 0.9, 2.6], "optB88-vdW": [-0.28, 1.37, -1.6, 0.9, 2.6], "RPBE": [-0.14, 1.64, -4.4, -1.5, 0.6], "bonds_at_the_saddle": "C–H 1.87 Å", "log10_prefactor": 13.0}, {"step": "(Cp)* + H* → CpH*", "times": "16/5", "rev-vdW-DF2": [0.35, 1.22, 0.4, 2.6, 4.1], "r²SCAN+rVV10": [0.45, 1.38, -1.3, 1.2, 3.0], "optB88-vdW": [0.37, 1.24, 0.2, 2.4, 4.0], "RPBE": [0.32, 1.19, 0.7, 2.9, 4.4], "bonds_at_the_saddle": "C–H 1.46 Å", "log10_prefactor": 13.3}, {"step": "CpH* → CpH(g)", "times": "16/5", "rev-vdW-DF2": [1.98, 1.98, -1.5, 2.1, 4.6], "r²SCAN+rVV10": [2.3, 2.3, -4.9, -0.7, 2.2], "optB88-vdW": [1.89, 1.89, -0.5, 2.9, 5.2], "RPBE": [0.78, 0.78, 11.3, 12.7, 13.1], "log10_prefactor": 19.5}, {"step": "Cl* + H* → HCl*", "times": "4", "rev-vdW-DF2": [1.89, 1.94, -7.1, -3.6, -1.1], "r²SCAN+rVV10": [2.16, 2.17, -9.5, -5.6, -2.8], "optB88-vdW": [1.92, 2.02, -7.9, -4.3, -1.7], "RPBE": [1.82, 1.96, -7.3, -3.7, -1.2], "bonds_at_the_saddle": "Cl–H 1.40 Å", "log10_prefactor": 13.5}, {"step": "HCl* → HCl(g)", "times": "4", "rev-vdW-DF2": [0.28, 0.28, 11.5, 11.9, 12.1], "r²SCAN+rVV10": [0.29, 0.29, 11.3, 11.7, 12.0], "optB88-vdW": [0.31, 0.31, 11.2, 11.6, 11.9], "RPBE": [-0.04, 0.0, 13.0, 13.1, 13.1], "log10_prefactor": 14.3}]}]}, "competing_reactions": {"fastest_steps_of_each_reactant_and_ligand": {"Ni(CH2CHCH2)(Cp)*": [{"step": "Ni(CH2CHCH2)(Cp)* → Ni(CH2CHCH2)* + (Cp)*", "values": "as above"}, {"step": "Ni(CH2CHCH2)(Cp)* → Ni(Cp)* + CH2CHCH2*", "rev-vdW-DF2": [-2.65, 0.48, 8.7, 9.6, 10.2], "r²SCAN+rVV10": [-2.92, 0.49, 8.6, 9.5, 10.2], "optB88-vdW": [-2.53, 0.48, 8.7, 9.6, 10.2], "RPBE": [-2.44, 0.43, 9.2, 10.0, 10.6], "bonds_at_the_saddle": "Ni–C 2.86 Å", "log10_prefactor": 13.9}, {"step": "Ni(CH2CHCH2)(Cp)* → Ni(cyclo[CCHCHCHCH])(CH2CHCH2)* + H*", "note": "Its top is the highest of several saddles.", "rev-vdW-DF2": [-1.34, 3.3, 5.0, 6.2], "r²SCAN+rVV10": [-1.47, 1.18, 2.2, 4.1, 5.4], "optB88-vdW": [-1.35, 1.17, 2.2, 4.1, 5.4], "RPBE": [-1.29, 1.25, 1.3, 3.4, 4.8], "bonds_at_the_saddle": "C–H 1.36 Å", "log10_prefactor": 14.4}, {"step": "Ni(CH2CHCH2)(Cp)* → Ni(CH2CHCH2)Cp(g)", "rev-vdW-DF2": [1.93, 1.93, -1.3, 2.1, 4.5], "r²SCAN+rVV10": [2.15, 2.15, -3.7, 0.1, 2.8], "optB88-vdW": [2.04, 2.04, -2.5, 1.1, 3.6], "RPBE": [0.57, 0.57, 13.0, 13.1, 13.1], "log10_prefactor": 19.0}], "SiCl4*": [{"step": "SiCl4* → SiCl4(g)", "rev-vdW-DF2": [0.41, 0.41, 12.0, 12.5, 12.9], "r²SCAN+rVV10": [0.44, 0.44, 11.7, 12.3, 12.7], "optB88-vdW": [0.52, 0.52, 10.8, 11.5, 12.0], "RPBE": [-0.24, 0.0, 13.0, 13.1, 13.1], "log10_prefactor": 16.1}, {"step": "SiCl4* → SiCl3* + Cl*", "values": "as above"}], "H2*": [{"step": "H2* → H2(g)", "values": "as above"}, {"step": "H2* → 2 H*", "values": "as above"}], "CH2CHCH2*": [{"step": "CH2CHCH2* → CH2CHCH* + H*", "values": "as above"}], "(Cp)*": [{"step": "(Cp)* → cyclo[CCHCHCHCH]* + H*", "rev-vdW-DF2": [0.35, 1.64, -2.6, 0.2, 2.2], "r²SCAN+rVV10": [0.31, 1.68, -3.1, -0.1, 1.9], "optB88-vdW": [0.28, 1.65, -2.8, 0.1, 2.1], "RPBE": [0.14, 1.78, -4.1, -1.0, 1.1], "bonds_at_the_saddle": "C–H 1.87 Å", "log10_prefactor": 14.6}, {"step": "(Cp)* → CHCHCHCHCH*", "rev-vdW-DF2": [0.45, 1.62, -3.4, -0.5, 1.6], "r²SCAN+rVV10": [0.36, 1.63, -3.6, -0.6, 1.5], "optB88-vdW": [0.39, 1.65, -3.7, -0.7, 1.4], "RPBE": [0.47, 1.68, -4.0, -1.0, 1.1], "bonds_at_the_saddle": "C–C 2.28 Å", "log10_prefactor": 13.8}]}, "the_precursor_alone": {"about": "One dose and purge of the precursor on the clean face at 400 °C, in rev-vdW-DF2's simulation.", "gases_given_off_less_taken_up_per_nm2": {"H2(g)": 6.4, "Ni(CH2CHCH2)Cp(g)": -5.2, "CpH(g)": 3.0, "C2H2(g)": 0.67, "CH3CHCH2(g)": 0.0056}, "left_on_each_nm2": {"Ni*": 2.6, "cyclo[CCCHCHCH]*": 2.6, "cyclo[CH(Si)CHCHCHCH]*": 2.5}, "one_of_its_routes": "Ni(CH2CHCH2)Cp(g) → Ni* + 8/5 CpH(g) + 1/5 H2(g)", "steps": [{"step": "Ni(CH2CHCH2)Cp(g) → Ni(CH2CHCH2)(Cp)*", "values": "as above"}, {"step": "Ni(CH2CHCH2)(Cp)* → Ni(CH2CHCH2)* + (Cp)*", "values": "as above"}, {"step": "Ni(CH2CHCH2)* → Ni* + CH2CHCH2*", "values": "as above"}, {"step": "CH2CHCH2* → CH2CHCH* + H*", "values": "as above"}, {"step": "CH2CHCH* → CHCHCH* + H*", "values": "as above"}, {"step": "CHCHCH* → C2H2* + CH*", "times": "2/5", "values": "as above"}, {"step": "2 CH* → C2H2*", "times": "1/5", "rev-vdW-DF2": [-0.19, 1.48, -3.1, -0.3, 1.6], "r²SCAN+rVV10": [-0.15, 1.59, -4.2, -1.2, 0.9], "optB88-vdW": [-0.2, 1.5, -3.3, -0.5, 1.5], "RPBE": [-0.3, 1.45, -2.7, 0.0, 1.9], "bonds_at_the_saddle": "C–C 2.11 Å", "log10_prefactor": 12.7}, {"step": "CHCHCH* + C2H2* → CHCHCHCHCH*", "times": "3/5", "values": "as above"}, {"step": "CHCHCHCHCH* → (Cp)*", "times": "3/5", "values": "as above"}, {"step": "(Cp)* + H* → CpH*", "times": "8/5", "values": "as above"}, {"step": "CpH* → CpH(g)", "times": "8/5", "values": "as above"}, {"step": "2 H* → H2*", "times": "1/5", "values": "as above"}, {"step": "H2* → H2(g)", "times": "1/5", "values": "as above"}]}, "by_thermodynamics": {"about": "Each reactant's most favourable overall reaction by itself or with the film, whatever its rate, among the calculated solids and this network's gases, by rev-vdW-DF2's free energy at 300 °C.", "Ni(CH2CHCH2)Cp": {"reaction": "17 NiSi(s) + Ni(CH2CHCH2)Cp(g) → 9 Ni2Si(s) + 8 SiC(s) + 5 H2(g)", "electronic energy, and free energy at 200, 300 and 400 °C with each gas at 1 bar, in eV": {"rev-vdW-DF2": [-3.74, -6.49, -6.87, -7.23], "r²SCAN+rVV10": [-4.73, -7.48, -7.86, -8.22], "optB88-vdW": [-4.34, -7.09, -7.47, -7.83], "RPBE": [-1.29, -4.03, -4.41, -4.77]}, "agreement": "The functionals agree on the sign at 300 °C, where they differ by up to 3.45 eV, or 52% of its mean size."}, "SiCl4": "none", "H2": "none"}, "decomposition_in_the_gas": {"method": "Single points in Gaussian bases in our DFT code, on PBE0-D3(BJ) structures, for the single steps that a search with the learned potential OrbMol-v2 found likeliest. Saddles have transition-state theory's rates, and bonds that break without one a ceiling, from rejoining at every collision. The rates are for 10 Pa of the vapour in 100 Pa of N2, and are forward ones alone, so less is lost where the products rejoin. Surfaces, chains and routes of several steps aren't counted, and can be far faster. Against 5 measured rates of silanes' and aluminium alkyls' eliminations at high pressure, the rates were off by a mean factor of 18.1 in ωB97M-V, 19.8 in PBE0-D3(BJ) and 86.0 in r²SCAN-D4. As free-energy barriers, in ωB97M-V, 8 differences between them of over 0.2 eV (0.68 on average) were 29% off, and 100% had the right sign. So ωB97M-V missed our pass mark (tenfold, with differences under 50% off and 85% right in sign). No transition metal's rate was checked, nor the slowing at low pressure. These rates aren't in the simulation.", "Ni(CH2CHCH2)Cp": {"fastest_at_400_°C": "Ni(CH2CHCH2)Cp → NiHCp + CH2CCH2", "doubts": ["Some of these results are doubtful; see the notes after them."], "log10 of a ceiling on the calculated channels' forward rate per second at 200, 300 and 400 °C": {"ωB97M-V": [-7.3, -2.6, 0.7], "PBE0-D3(BJ)": [-8.6, -3.6, -0.2], "r²SCAN-D4": [-12.4, -6.8, -2.9], "ωB97M(2)": [-23.1, -15.6, -10.4], "CCSD(T)": [-15.0, -8.9, -4.7]}, "notes_on_the_results": {"doubts": ["The fastest channel, Ni(CH2CHCH2)Cp → NiHCp + CH2CCH2, needs a change of spin, so its real rate may be lower by many powers of ten.", "ωB97M-V's energy of Ni(CH2CHCH2)Cp → NiHCp + CH2CCH2 is 70 kJ/mol below CCSD(T)'s 337 (both electronic), so the main value is unsure.", "The energy of Ni(CH2CHCH2)Cp → NiHCp + CH2CCH2 by ωB97M(2) lies 97 kJ/mol outside the other functionals' 267 to 313 (all electronic). Either side may be wrong."]}}, "SiCl4": {"fastest_at_400_°C": "SiCl4 → SiCl3 + Cl", "log10 of a ceiling on the calculated channels' forward rate per second at 200, 300 and 400 °C": {"ωB97M-V": [-33.7, -25.2, -19.3], "PBE0-D3(BJ)": [-31.8, -23.6, -18.0], "r²SCAN-D4": [-31.6, -23.5, -17.9], "ωB97M(2)": [-33.3, -24.9, -19.1], "CCSD(T)": [-32.7, -24.4, -18.6]}}, "H2": {"fastest_at_400_°C": "H2 → 2 H", "log10 of a ceiling on the calculated channels' forward rate per second at 200, 300 and 400 °C": {"ωB97M-V": [-39.8, -31.6, -25.8], "PBE0-D3(BJ)": [-38.0, -30.1, -24.5], "r²SCAN-D4": [-39.4, -31.3, -25.6], "ωB97M(2)": [-39.8, -31.6, -25.8], "CCSD(T)": [-40.2, -31.9, -26.1]}}}}, "simulated_growth": {"about": "Simulated every 25 °C. Growth is the metal's atoms a nm² in the last cycle, and counts from 0.15. It's unlimited, as in chemical vapour deposition, if it's over 30 or if a dose of the precursor by itself still deposits over a quarter as much after 200 to 1,900 s of it, on the shared steps, which lack any traps or routes that this cycle's add. That deposit may then still be changing, by tenfold or more. What one reactant deposits otherwise is named at about that share, and etching is a net loss of the metal. Such rates assume an endless supply of gas. Self-limited growth needn't be saturated, since the cycle may clear the residues that stop a reactant by itself. A window is where growth is self-limited, the metal's share of the deposit is within 9 at.% of the film's, the precursor doesn't go on depositing with its residues, and no foreign solid is named. One is named only if it's favoured at the end of every dose (in unlimited growth, of the precursor's), among the elements and the incomplete set of compounds, nearly all binary, that were calculated. The face also has to hold over one atom a nm² of each of its foreign elements, even if only in whole ligands, so a solid may be favoured within a window too. Of several, the one that gains most for each of its atoms is named, though another may be more stable. All four functionals put every checked deposition from a halide, a carbonyl or RuO4 too far uphill, by about half of its enthalpy's mean size, so a lack of growth, or etching, may be false even where they agree.", "doubt": "The precursor's carbon has no sink in the model's main runs, so any that stays shuts the face, and limits the growth by assumption. A lack of deposition by the precursor alone, or a window's upper end, is therefore no sign that it's stable. In the other limit, if its carbon can also become graphite with no barrier, which may be too easy, the precursor alone still stops up to 650 °C in rev-vdW-DF2. Other residues, or fragments that don't reach bare C, can still shut the face, so that is no sign of stability either. ", "rev-vdW-DF2": {"outcomes": {"50 to 75 °C": "no growth of NiSi", "100 to 375 °C": "no growth of NiSi, with solid C favoured", "400 to 550 °C": "self-limited growth, off the film's composition, with solid C favoured", "575 to 650 °C": "self-limited growth, off the film's composition"}, "°C": [100, 150, 200, 250, 300, 350, 400], "Ni in a cycle": [0, 0.025, 0.053, 0.0094, 0.026, 0.07, 0.22], "Si in a cycle": [0, 0.012, 0.027, 0, 0.013, 0.043, 0.12], "Ni from the precursor alone, with no sink for its carbon": [0.0077, 0, 0, 0.022, 0.0076, 0, 0], "Ni from the precursor alone, if its residues can form solids, and its carbon graphite, with no barrier": [0.0077, 0, 0, 0.023, 0.0079, 0.0091, 0], "still_changing_in_the_last_cycle": "125 and 225 to 300 °C", "earlier_cycles_that_did_grow_where_the_last_doesn't,_if_ten_or_more": {"250 °C": 35, "275 °C": 13, "300 °C": 14}, "C left in broken ligands by its first dose": [13, 19, 21, 22, 19, 19, 26], "at_375_°C_where_the_cycles_give_no_growth": {"left_on_each_nm2": {"cyclo[CCCHCHCH]*": 2.6, "Si*": 2.3, "Ni*": 1.3, "Cl*": 0.42}, "most_limiting_step": "cyclo[CCHCHCHCH]* + H* → (Cp)*, in the dose and purge of H2. Its barrier on the bare face is 1.29 eV. Made ten times faster both ways, it raises the growth a few cycles later from 0.12 to 0.32, the most of 23 tried that pile up no residue. Over the last 20 of 200 more cycles the mean growth is 0.34 with that haste, and 0.12 without."}}, "r²SCAN+rVV10": {"outcomes": {"50 to 75 °C": "no growth of NiSi", "100 to 400 °C": "no growth of NiSi, with solid C favoured", "425 to 550 °C": "self-limited growth, off the film's composition, with solid C favoured", "575 °C": "self-limited growth, off the film's composition; a dose converts or removes nearly all of the main solid within reach, so the amounts may depend on that assumed depth", "600 °C": "self-limited growth, off the film's composition", "625 to 650 °C": "self-limited growth, off the film's composition; a dose converts or removes nearly all of the main solid within reach, so the amounts may depend on that assumed depth"}, "°C": [100, 150, 200, 250, 300, 350, 400], "Ni in a cycle": [0, 0, 0.0066, 0.0068, 0.019, 0.013, 0.12], "Si in a cycle": [0, 0, 0, 0, 0, 0, 0], "Ni from the precursor alone, with no sink for its carbon": [0, 0, 0, 0.029, 0, 0, 0], "Ni from the precursor alone, if its residues can form solids, and its carbon graphite, with no barrier": [0, 0, 0, 0.029, 0, 0, 0], "still_changing_in_the_last_cycle": "75, 250 to 450 and 525 °C", "earlier_cycles_that_did_grow_where_the_last_doesn't,_if_ten_or_more": {"250 °C": 40, "275 °C": 11, "300 °C": 13, "325 °C": 14, "350 °C": 13, "375 °C": 23, "400 °C": 25}, "C left in broken ligands by its first dose": [13, 13, 20, 21, 19, 22, 27], "at_400_°C_where_the_cycles_give_no_growth": {"left_on_each_nm2": {"Ni*": 7.8, "NiCl*": 4.7, "cyclo[CCCHCHCH]*": 2.5, "C*": 0.15}, "most_limiting_step": "Ni(CH2CHCH2)(Cp)* → Ni(CH2CHCH2)* + (Cp)*, in the dose and purge of Ni(CH2CHCH2)Cp. Its barrier on the bare face is 0.40 eV. Made ten times faster both ways, it raises the growth a few cycles later from 0.12 to 0.34, the most of 26 tried that pile up no residue. Over the last 20 of 200 more cycles the mean growth is 0.33 with that haste, and 0.12 without."}}, "optB88-vdW": {"outcomes": {"50 to 75 °C": "no growth of NiSi", "100 to 425 °C": "no growth of NiSi, with solid C favoured", "450 °C": "self-limited growth, with solid C favoured", "475 to 550 °C": "self-limited growth, off the film's composition, with solid C favoured", "575 to 650 °C": "self-limited growth, off the film's composition"}, "°C": [100, 150, 200, 250, 300, 350, 400], "Ni in a cycle": [0, 0.053, 0.0093, 0.0093, 0.01, 0.03, 0.057], "Si in a cycle": [0, 0.016, 0, 0, 0, 0.015, 0.03], "Ni from the precursor alone, with no sink for its carbon": [0, 0, 0, 0.0076, 0.01, 0, 0], "Ni from the precursor alone, if its residues can form solids, and its carbon graphite, with no barrier": [0, 0, 0, 0.0074, 0, 0, 0], "still_changing_in_the_last_cycle": "150 to 225 and 275 to 300 °C", "earlier_cycles_that_did_grow_where_the_last_doesn't,_if_ten_or_more": {"175 °C": 51, "200 °C": 47, "225 °C": 55, "250 °C": 36, "275 °C": 14, "300 °C": 13}, "C left in broken ligands by its first dose": [13, 16, 21, 21, 20, 18, 25], "at_400_°C_where_the_cycles_give_no_growth": {"left_on_each_nm2": {"cyclo[CCCHCHCH]*": 2.6, "Ni*": 2.6, "cyclo[CH(Si)CHCHCHCH]*": 2.5, "Cl*": 0.18}, "most_limiting_step": "cyclo[CCHCHCHCH]* + H* → (Cp)*, in the dose and purge of H2. Its barrier on the bare face is 1.37 eV. Made ten times faster both ways, it raises the growth a few cycles later from 0.057 to 0.33, the most of 20 tried that pile up no residue. Over the last 20 of 200 more cycles the mean growth is 0.32 with that haste, and 0.057 without."}}, "RPBE": {"outcomes": {"50 to 125 °C": "no growth of NiSi", "150 to 275 °C": "no growth of NiSi, with solid C favoured", "300 °C": "self-limited growth, off the film's composition, with solid C favoured", "325 °C": "no growth of NiSi, with solid C favoured", "350 to 475 °C": "no growth of NiSi", "500 to 550 °C": "no growth of NiSi, with solid C favoured", "575 to 650 °C": "self-limited growth, off the film's composition, with solid C favoured"}, "°C": [100, 150, 200, 250, 300, 350, 400], "Ni in a cycle": [0, 0, 0, 0.021, 0.28, 0, 0], "Si in a cycle": [0, 0, 0, 0, 0, 0, 0], "Ni from the precursor alone, with no sink for its carbon": [0, 0.023, 0, 0, 0.018, 0, 0], "Ni from the precursor alone, if its residues can form solids, and its carbon graphite, with no barrier": [0, 0.023, 0, 0, 0.023, 0.0068, 0], "still_changing_in_the_last_cycle": "125, 275 to 325 and 550 to 575 °C", "earlier_cycles_that_did_grow_where_the_last_doesn't,_if_ten_or_more": {"325 °C": 32, "350 °C": 19, "375 °C": 14, "400 °C": 11}, "C left in broken ligands by its first dose": [0.0097, 0.8, 2.6, 3.2, 4.0, 3.7, 1.9], "at_275_°C_where_the_cycles_give_no_growth": {"left_on_each_nm2": {"Ni*": 2.6, "CHCHCH*": 1.6, "Si*": 1.3, "cyclo[CCCHCHCH]*": 0.1}, "most_limiting_step": "None was confirmed. Making Ni(CH2CHCH2)(Cp)* → Ni(Cp)* + CH2CHCH2* ten times faster both ways raises the growth a few cycles later from 0.16 to 0.35, the most of 13 tried that pile up no residue, but that gain fades. Over the last 20 of 200 more cycles the mean growth is 0.15 with that haste, and 0.13 without. No other step was followed so long."}}, "rev-vdW-DF2, if every adsorbate crowds every other": {"50 to 75 °C": "no growth of NiSi", "100 to 600 °C": "no growth of NiSi, with solid C favoured", "625 to 650 °C": "self-limited growth, off the film's composition, with solid C favoured"}, "rev-vdW-DF2, if a metal atom can join or leave the film with one halogen, as at a kink": {"50 to 75 °C": "no growth of NiSi", "100 to 375 °C": "no growth of NiSi, with solid C favoured", "400 to 550 °C": "self-limited growth, off the film's composition, with solid C favoured", "575 to 650 °C": "self-limited growth, off the film's composition"}}, "one_simulated_cycle": {"about": "Cycle 100 of rev-vdW-DF2's simulation at 400 °C, on each nm². Only the largest amounts are given.", "doses": [{"dose": "Ni(CH2CHCH2)Cp", "gases_given_off_less_taken_up": {"H2(g)": 0.23, "Ni(CH2CHCH2)Cp(g)": -0.22, "C2H2(g)": 0.11}, "left_after_its_purge": {"cyclo[CCCHCHCH]*": 2.6, "Si*": 2.2, "Ni*": 1.7, "cyclo[CH(Si)CHCHCHCH]*": 0.22, "Cl*": 0.18}, "change_in_solids": {"Ni2Si(s)": 0.2, "NiSi(s)": -0.11, "Ni3Si2(s)": -0.058}}, {"dose": "SiCl4", "gases_given_off_less_taken_up": {"SiCl4(g)": -0.12, "H2(g)": 0.0084}, "left_after_its_purge": {"cyclo[CCCHCHCH]*": 2.6, "Si*": 1.9, "Ni*": 1.4, "Cl*": 0.65, "cyclo[CH(Si)CHCHCHCH]*": 0.22}, "change_in_solids": {"NiSi(s)": 0.52, "Ni2Si(s)": -0.47, "Ni3Si2(s)": 0.21}}, {"dose": "H2", "gases_given_off_less_taken_up": {"HCl(g)": 0.49, "H2(g)": -0.43, "CpH(g)": 0.28, "C2H2(g)": 0.036, "C2H4(g)": 0.012, "CH3(g)": 0.011}, "left_after_its_purge": {"cyclo[CCCHCHCH]*": 2.6, "Si*": 2.5, "Ni*": 1.6, "Cl*": 0.18}, "change_in_solids": {"NiSi(s)": -0.39, "Ni2Si(s)": 0.35, "Ni3Si2(s)": -0.14}}]}, "simulated_window_up_to_400_°C": {"rev-vdW-DF2": "none", "r²SCAN+rVV10": "none", "optB88-vdW": "none", "RPBE": "none", "agreement": "No functional has one.", "rev-vdW-DF2, if every adsorbate crowds every other": "none", "rev-vdW-DF2, if a metal atom can join or leave the film with one halogen, as at a kink": "none", "self-limited growth, without the window's other conditions": {"rev-vdW-DF2": "400 °C", "r²SCAN+rVV10": "none", "optB88-vdW": "none", "RPBE": "300 °C"}}}